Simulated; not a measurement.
{"formula": "Ca2Ta2O7", "space_group": "Fd-3m", "property": "a calculation that gave no result", "of": {"calculation": "a core-hole calculation", "settings": {"element": "Ta"}}, "method": {"name": "a core-hole calculation, for the crystal as relaxed in r²SCAN", "program": "VASP 6.6.1"}, "notes": ["The remaining notes are on the crystal's structure and ground state.", "A real form can lie above another if it is made at high pressure or temperature. DFT can also misrank two forms, as r²SCAN puts rutile above anatase, and hcp Co above bcc.", "The gap in r²SCAN is typically 20 to 30% too narrow, by our tests."], "structure": {"origin_choice": 2, "cell": {"a": 10.432}, "sites": [["Ca", "16c", 0, 0, 0], ["Ta", "16d", 0.5, 0.5, 0.5], ["O", "8a", 0.125, 0.125, 0.125], ["O", "48f", 0.4326, 0.125, 0.125]], "relaxed_in": "r²SCAN", "starting_structure": "a measured one from the Crystallography Open Database"}, "ground_state": {"method": "r²SCAN", "program": "our DFT code", "energy_above_hull_meV_per_atom": 15, "magnetic_order": "none"}, "notes_on_the_results": {"notes": ["The electrons did not reach self-consistency.", "The remaining notes are on the crystal's structure and ground state.", "The crystal lies 15 meV per atom above another structure of this formula, one built by analogy with a form of Ca₂Nb₂O₇, in space group P2_1."]}, "run_times": {"this_calculation": ["VASP, r²SCAN ground state with its core levels (22 atoms, 5×5×5 k-mesh): 73 s on 16 vCPUs (AMD EPYC).", "VASP, r²SCAN ΔSCF core-level binding energy from a ground state and a core-hole run, with its SCF unconverged (88 atoms, 4 k-points): 24 min on 16 vCPUs (AMD EPYC).", "Together these used 6.7 vCPU-hours."]}}